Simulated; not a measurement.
{"formula": "NbMnRu2", "space_group": "P4/mmm", "property": "electric field gradients and quadrupole couplings", "method": {"name": "r²SCAN", "program": "dft", "known_error": "In our tests on 74 crystals, none a known magnet or with a U, 83 quadrupole couplings lay typically 10% from the measured ones, but small ones can be far off, and in four salts with nearly degenerate d orbitals Fe's Mössbauer splittings were mostly 1.6 to 3 times too large."}, "notes": ["The gradients are for atoms at rest. Vzz is the tensor's principal value of largest size. A coupling is the size of eQVzz/h, for the isotope's tabulated quadrupole moment Q (Stone, IAEA, INDC(NDS)-0833, 2021).", "The gradients are those of the magnetic state, whose order, uneven filling of the orbitals or slight distortion can give a site a gradient or an asymmetry that the structure's symmetry forbids. Where it makes a site's atoms differ, the largest is given. An NQR line leaves out the hyperfine field of that order, which would split it.", "The remaining notes are on the crystal's structure and ground state.", "A non-collinear magnetic order, of which none was calculated, may be lower.", "r²SCAN can give a metal moments that are too large, or that the real one lacks, and can choose the wrong order."], "caution": "Some of these results are doubtful; see the notes after them.", "structure": {"cell": {"a": 3.138, "c": 6.041}, "sites": [["Nb", "1a", 0, 0, 0], ["Mn", "1b", 0, 0, 0.5], ["Ru", "2h", 0.5, 0.5, 0.2514]], "relaxed_in": "r²SCAN", "starting_structure": "a calculated one from the Open Quantum Materials Database"}, "values": {"sites": {"Nb": {"Vzz_1e21_V_per_m2": 1.52, "asymmetry": 0.1, "Vzz_axis": "along c", "isotope": "93Nb", "quadrupole_coupling_size_MHz": 11.7, "highest_NQR_line_MHz": 1.95}, "Mn": {"Vzz_1e21_V_per_m2": 1.01, "asymmetry": 0.08, "isotope": "55Mn", "quadrupole_coupling_size_MHz": 8.06, "highest_NQR_line_MHz": 2.41}, "Ru": {"Vzz_1e21_V_per_m2": -5.32, "asymmetry": 0.08, "isotope": "101Ru", "quadrupole_coupling_size_MHz": 59.2, "highest_NQR_line_MHz": 17.7}}}, "ground_state": {"method": "r²SCAN", "program": "dft", "energy_above_hull_meV_per_atom": 20, "magnetic_order": "antiferromagnetic"}, "notes_on_the_results": {"notes": ["By Löwdin's projections, Nb's d orbitals hold 4.13 electrons, and dxy + dx²−y² − (dxz + dyz)/2 − dz² is +0.06, with z along the axis of Vzz. These counts move charge from anions to cations, so they compare only between sites with like neighbours, and to about 0.03 electron. A positive imbalance makes Vzz more positive, but uneven p orbitals, which aren't counted, often outweigh it.", "At Mn and Ru, a coarser mesh of k-points may change the gradient by up to a quarter, or by 0.04 × 10²¹ V/m² where it is small.", "The remaining notes are on the crystal's structure and ground state.", "The crystal lies 20 meV per atom above another structure of this formula, one from the Materials Project in space group Fm-3m."]}, "run_times": {"this_property": ["r²SCAN single point with electric field gradients, 2 runs (16 atoms, spin-polarised): 29 s (384 k-points) and 54 s (784 k-points) on 16 vCPUs (AMD EPYC).", "r²SCAN single point (16 atoms, 384 k-points, spin-polarised): 42 s on 16 vCPUs (AMD EPYC).", "Together these used 33 vCPU-minutes."]}}